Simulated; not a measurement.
{"title": "Infrared bands of the groups that end Si(111), with one OH on each top Si atom", "sort": "a face's ending", "surface": "Si(111), with one OH on each top Si atom", "series": [{"series": "faces that are ended with OH", "what_changes": "the surface", "here": "Si(111), with one OH on each top Si atom"}], "method": {"structures": "The slab was cut from the bulk crystal, with 3 bilayers and an H-capped back. The lowest bilayer and its H are held. The best arrangements from annealing with the learned potential PET-MAD-S were at most 0.01 eV lower in DFT. The full, ordered layer is an idealised ending. r²SCAN+rVV10 in our DFT code relaxed the slab. The periodic cell is 11.53 by 11.53 Å at 120°, with about 10 Å of vacuum along z. For this record each method relaxed all but the 27 held atoms again, in that same cell, by our quasi-Newton optimiser on VASP's forces, to 0.015 eV/Å unless a doubt says otherwise.", "dft": "Plane-wave PAW DFT in VASP 6.6.1, with a cutoff of 520 eV, a 2×2 mesh of k-points shifted from Γ by 0.5 and 0.5 of a step, Gaussian smearing of 0.01 eV, a dipole correction, and no spin unless a note says so. A value is r²SCAN+rVV10's unless it names another method.", "vibrations": "Each method's force constants are from central differences of its forces, at ±0.03 Å, or ±0.015 Å for an H on C, N, O, F or another H. Only the atoms whose positions are listed move: the top's ending groups, and usually the atoms that hold them. The others are held in place, and atoms that a translation of the slab relates share their constants.", "bands": "A band gathers nearby modes with one assignment, and gives their summed intensity and their mean wavenumber, weighted by the intensities of r²SCAN+rVV10's modes. Another method's modes, and those with every moving H replaced by D, are matched by overlap, and left out where that is poor. Modes under 300 cm⁻¹ aren't given, nor the slab's own, nor most that are dark because like groups move out of phase. A band's coupling is the kinetic energy that the held neighbours would have as free masses, as a share of its own. It's stated from 4%, where the band is less sure, and the band is left out from 8%, or from 30% for a ligand's own motion. Some that are given still lie among the slab's own phonons, and would mix with them.", "assignments": "Our code makes the assignments, by each bond's share of the potential energy and the bends' kinetic energies. Shares are rough for bends, and for bonds in a ring or a bridge, so a name with a share under half is unsure too. “On” lists a group's bonded neighbours, and a dash says nothing of a bond's order. A force constant is the Cartesian one between the bond's two atoms, along the bond, and not a valence one.", "intensities": "An intensity is the usual double-harmonic one, per mole of cells, for only the named directions of the field. The normal one is from the slope of the whole cell's dipole, so it includes the slab's screening, and is that for a field in the vacuum. That slope is found from the forces in fields of ±0.1 V/Å. The in-plane one sums both directions, from PBEsol's Born charges by perturbation theory, with no dipole correction. These are rough on so few k-points, and what their sum misses zero by is taken off the slab's own heavy atoms. ", "anharmonicity": "“With anharmonicity” is an estimate for stretches of H, which takes each bond as a Morse oscillator whose exponent is from DFT's forces at ±0.06 Å, with one exponent for all of a carbon's H. It's rough for hydrogen-bonded groups."}, "known_errors": ["Against 31 measured bands of groups on semiconductors, r²SCAN+rVV10's wavenumbers (with anharmonicity for stretches of H, and otherwise harmonic) are a median 0.6% off, or 12 cm⁻¹, with 12 too high. 30 are within 6%, and the worst is 7% off. Of 23 differences of 20 cm⁻¹ or more between like bands, 23 have the right sign, and their median error is 30%. That passed our marks, which were a median of 2.5%, nine in ten within 6%, four signs in five, and differences to 50%.", "Intensities weren't checked on surfaces. In 21 measured bands of 8 small gases, r²SCAN+rVV10's are a median 18% off, and lie between 0.7 and 1.6 times the measured ones, which are themselves unsure by 10 to 20%.", "On 10 structures, letting one more shell of atoms move moved the bands above 1200 cm⁻¹ by a median of under 0.1% (at most 0.9%), and moved or split the lower ones by a median 0.7% (at most 7.4%). The former's intensities of over 10 km/mol changed by a median of under 1% (at most 87%).", "On 10 structures, a cutoff of 800 eV with finer grids (or on a metal a finer k-mesh and semicore shells) moved the bands above 1200 cm⁻¹ by a median 0.4% (at most 0.9%), and moved or split the lower ones by a median 0.2% (at most 2.1%). The former's intensities of over 10 km/mol changed by a median 3% (at most 25%).", "Wavenumbers are unscaled, and are for this one structure at rest, with its periodic images moving in phase. Overtones, Fermi resonances, line widths, temperature, other conformers and sites, and coupling to groups that are held are all left out."], "on_this_surface": {"moving_atoms": "Si₉H₉O₉", "modes_given": "25 of 81", "bands": [{"assignment": "O–H stretch of OH on Si", "at": "O64 O66 O68 O70 O72 O74 O76 O78 O80", "modes": 9, "harmonic_per_cm": {"r²SCAN+rVV10": 3769, "rev-vdW-DF2": 3633, "PBEsol": 3664}, "with_anharmonicity_per_cm": 3580, "harmonic_with_D_per_cm": 2744, "normal_intensity_km_per_mol": {"r²SCAN+rVV10": 140, "rev-vdW-DF2": 120, "PBEsol": 130}, "in_plane_intensity_km_per_mol": {"PBEsol": 560}, "bond_Å": {"r²SCAN+rVV10": 0.964, "rev-vdW-DF2": 0.976, "PBEsol": 0.975}, "force_constant_eV_per_Å2": 48.8}, {"assignment": "bend of OH on Si", "at": "O64 O66 O68 O70 O72 O74 O76 O78 O80", "mixed_with": "motion of the slab's own bonds (9%); Si–O stretch of OH on Si (8%)", "modes": 9, "harmonic_per_cm": {"r²SCAN+rVV10": 943, "rev-vdW-DF2": 928, "PBEsol": 919}, "range_per_cm": [905, 943], "harmonic_with_D_per_cm": 697, "normal_intensity_km_per_mol": {"r²SCAN+rVV10": 320, "rev-vdW-DF2": 300, "PBEsol": 280}, "in_plane_intensity_km_per_mol": {"PBEsol": 790}}, {"assignment": "Si–O stretch of OH on Si", "at": "O64 O66 O68 O70 O72 O74 O76 O78 O80", "modes": 1, "harmonic_per_cm": {"r²SCAN+rVV10": 858, "rev-vdW-DF2": 822, "PBEsol": 837}, "harmonic_with_D_per_cm": 855, "normal_intensity_km_per_mol": {"r²SCAN+rVV10": 350, "rev-vdW-DF2": 300, "PBEsol": 330}, "in_plane_intensity_km_per_mol": {"PBEsol": 63}, "bond_Å": {"r²SCAN+rVV10": 1.672, "rev-vdW-DF2": 1.688, "PBEsol": 1.68}, "force_constant_eV_per_Å2": 22.8}, {"assignment": "torsion of OH on Si", "at": "O64 O66 O68 O70 O72 O74 O76 O78 O80", "mixed_with": "motion of the slab's own bonds (14%)", "modes": 6, "harmonic_per_cm": {"r²SCAN+rVV10": 315, "rev-vdW-DF2": 321, "PBEsol": 312}, "range_per_cm": [313, 332], "harmonic_with_D_per_cm": 253, "normal_intensity_km_per_mol": {"r²SCAN+rVV10": 0.0, "rev-vdW-DF2": 0.0, "PBEsol": 0.0}, "in_plane_intensity_km_per_mol": {"PBEsol": 0.6}, "lower_modes": "Nearly all of the intensity with this assignment is in modes under 300 cm⁻¹, which aren't given, if all three directions of the field are summed."}], "agreement": "rev-vdW-DF2's wavenumbers lie a mean 1.9% below r²SCAN+rVV10's, and it agrees on the order of 1 of 1 pair of bands 20 to 200 cm⁻¹ apart. PBEsol's wavenumbers lie a mean 2.2% below r²SCAN+rVV10's, and it agrees on the order of 1 of 1 pair of bands 20 to 200 cm⁻¹ apart.", "positions_Å": "Si46 3.84 4.40 13.29; Si47 1.92 7.73 13.29; Si48 5.77 1.07 13.29; Si49 7.69 4.40 13.29; Si50 -5.76 7.73 13.29; Si51 9.61 1.07 13.29; Si52 0.00 4.40 13.29; Si53 -1.92 7.73 13.29; Si54 -3.84 11.06 13.29; O64 3.84 4.29 14.96; H65 3.84 5.13 15.42; O66 1.93 7.61 14.96; H67 1.93 8.45 15.43; O68 5.77 0.96 14.96; H69 5.79 1.81 15.42; O70 7.69 4.28 14.96; H71 7.69 5.12 15.43; O72 -5.76 7.62 14.96; H73 -5.75 8.46 15.42; O74 9.61 0.96 14.96; H75 9.61 1.80 15.42; O76 0.00 4.29 14.96; H77 0.01 5.13 15.42; O78 -1.92 7.62 14.96; H79 -1.92 8.46 15.42; O80 -3.84 10.94 14.96; H81 -3.83 11.78 15.43"}, "run_times": ["r²SCAN+rVV10 relaxation in VASP, after a rough warm-up in PBEsol (81 atoms): 329 s on 32 vCPUs (AMD EPYC).", "r²SCAN+rVV10 force constants and dipole derivatives by finite differences in VASP, after a rough warm-up in PBEsol, 3 runs (81 atoms): 2,376 to 4,956 s each on 32 vCPUs (AMD EPYC, Intel Xeon).", "r²SCAN+rVV10 forces in two fields along the normal in VASP, after a rough warm-up in PBEsol (81 atoms): 419 s on 32 vCPUs (AMD EPYC).", "rev-vdW-DF2 relaxation in VASP, after a rough warm-up in PBEsol (81 atoms): 437 s on 16 vCPUs (AMD EPYC).", "rev-vdW-DF2 force constants and dipole derivatives by finite differences in VASP, after a rough warm-up in PBEsol, 2 runs (81 atoms): 3,208 to 5,089 s each on 16 vCPUs (AMD EPYC).", "rev-vdW-DF2 forces in two fields along the normal in VASP, after a rough warm-up in PBEsol (81 atoms): 400 s on 16 vCPUs (AMD EPYC).", "PBEsol relaxation in VASP, after a rough warm-up in PBEsol (81 atoms): 328 s on 16 vCPUs (AMD EPYC).", "PBEsol force constants and dipole derivatives by finite differences in VASP, after a rough warm-up in PBEsol, 2 runs (81 atoms): 1,235 to 2,519 s each on 16 vCPUs (AMD EPYC).", "PBEsol Born charges by perturbation theory in VASP, after a rough warm-up in PBEsol (81 atoms): 1,417 s on 16 vCPUs (Intel Xeon).", "PBEsol forces in two fields along the normal in VASP, after a rough warm-up in PBEsol (81 atoms): 353 s on 16 vCPUs (AMD EPYC)."]}